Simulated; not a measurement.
{"formula": "NbPdB", "space_group": "Cmcm", "property": "optical response and colour of a metal", "method": {"name": "r²SCAN", "program": "dft", "known_error": "In our tests on 21 metals, its reflectance near 633 nm missed the measured one by 4 percentage points in the median, but by 19 to 28 in copper, TiN and AuAl₂, and in an earlier test by 38 in VN."}, "notes": ["The spectrum is that of independent particles, without local fields or spin–orbit coupling. The free electrons' damping isn't calculated, but taken as 0.1 eV. The transitions between bands are smeared by 0.1 eV, and their lifetimes, which would smooth peaks and dips, are left out.", "A reflectance is a flat surface's at normal incidence, and the colour is that of its mirror reflection in daylight. They and ε are means over polarisations. The film is free-standing and has that mean ε, and the sunlight is AM1.5G. The sphere is far smaller than the wavelength, and a value for a range is a mean over photon energy.", "The lowest plasmon is taken as the first energy at which ε₁ rises through zero with an ε₂ under 2, or under 5 if that zero is sharp. The strongest peak of energy loss can lie far higher. Over 8 eV ε₁ often grazes zero, so the plasmon can be many eV wide, and another zero could have counted. Its energy hasn't been tested against measurement."], "values": {"unscreened_plasma_energy_of_free_electrons_eV": 4.57, "least_unscreened_plasma_energy_over_polarisations_eV": 2.93, "polarisation_of_plasmon_and_onset": "along c", "lowest_plasmon_eV": 18.21, "interband_onset_eV": null, "reflectance_percent": {"450 nm": 54, "550 nm": 58, "633 nm": 56, "650 nm": 56}, "permittivity_at_633_nm": {"ε1": 7.1, "ε2": 27}, "interband_ε2": {"0.5 eV": 39, "0.75 eV": 34, "1 eV": 30, "1.25 eV": 29, "1.5 eV": 26, "2 eV": 27, "3 eV": 20, "5 eV": 9.8}, "colour_CIELAB": {"L*": 80, "a*": -1, "b*": 3, "C*": 3}, "sunlight_absorbed_by_an_opaque_piece_percent": 42, "daylight_through_a_10_nm_film_percent": 17, "width_of_hyperbolic_range_eV": 0.0, "absorption_of_a_small_sphere_in_water_um2_per_um3": {"400 to 700 nm": 11, "700 to 1350 nm": 4.0}, "mean_interband_ε2_from_800_to_2500_nm": 31}, "structure": {"cell": {"a": 3.387, "b": 14.231, "c": 3.107}, "sites": [["Nb", "4c", 0, 0.0903, 0.25], ["Pd", "4c", 0, 0.3025, 0.25], ["B", "4c", 0, 0.4696, 0.25]], "relaxed_in": "r²SCAN", "starting_structure": "a calculated one, made by putting other elements into a structure from the Materials Project or the Crystallography Open Database and relaxing it with the learned potential PET-OMat"}, "ground_state": {"method": "r²SCAN", "program": "dft", "energy_above_hull_meV_per_atom": 0, "magnetic_order": "none"}, "notes_on_the_results": {"notes": ["The free electrons' plasma energy is 4.57 eV (5.0 along a, 2.9 along b and 5.4 along c). The plasmon is given for light polarised along c, where the crystal conducts best. That polarisation's ε₁ first rises through zero at 1.48 eV, but with an ε₂ of 30 that is too damped to count as a plasmon. The lowest zero that is sharp, or has little loss, is the plasmon at 18.21 eV.", "For light polarised along c, the ε₂ of the transitions between bands is already over 1 at 0.3 eV, the lowest energy that is looked at, so no onset is given. A clear window, in which it stays under 1 just above the plasmon, is looked for only where the plasmon lies under 5 eV.", "At 633 nm, depending on the polarisation, it reflects 54% along a, 55% along b and 59% along c, a contrast of 5 points.", "The absorption of a small sphere of it in water has no strong, clear peak between 0.5 and 5 eV, but rises to 52 μm² per μm³ by 5 eV. The sphere's plasmon needs ε₁ near −3.5 and a small ε₂.", "From 2.02 eV to 3.68 eV, ε₁ is negative for one polarisation and positive for another, and that is the widest of several such stretches. But to count as hyperbolic it has to be larger in size than ε₂ in both, and no such range is 0.05 eV wide. Within that stretch it comes nearest at 2.40 eV, where ε is −1.5 + 19i along a, 11 + 27i along b and −6.3 + 21i along c."]}, "run_times": {"this_property": ["r²SCAN single point with independent-particle optics (6 atoms, 800 k-points, 81 bands, k·p interpolation between the k-points): 67 s on 4 vCPUs (AMD EPYC)."]}}